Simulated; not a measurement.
{"formula": "Bi2MnTe4", "space_group": "R-3m", "property": "relaxed structure and ground state", "method": {"name": "RPBE", "program": "dft", "in_general": "The crystal is relaxed with density functional theory in a plane-wave PAW code, using RPBE, a GGA functional, with spin. DFT starts from a learned potential's guess (PET-MAD or PET-OMat) where that lies near the starting structure, and from the starting structure too where the guess goes far. A few collinear magnetic orders are tried wherever a moment survives, and the relaxation keeps the starting symmetry unless such an order lowers it. All this is at 0 K, for perfectly ordered crystals, without zero-point energy, spin–orbit coupling, a Hubbard U or long-range dispersion forces.", "caveats": ["Spin–orbit coupling, which is left out, may narrow or close this gap. In our tests on 266 insulators with bismuth, pooled over methods from PBE and r²SCAN to hybrids and G₀W₀, it took 0.45 eV off the gap in the median, and up to 1.7."]}, "caution": "Some of these results are doubtful; see the notes after them.", "structure": {"cell": {"a": 4.399, "c": 49.605}, "sites": [["Bi", "6c", 0, 0, 0.4086], ["Mn", "3a", 0, 0, 0], ["Te", "6c", 0, 0, 0.1103], ["Te", "6c", 0, 0, 0.3022]], "relaxed_in": "RPBE", "starting_structure": "a measured one from the Crystallography Open Database", "before_relaxation": {"space_group": "R-3m", "cell": {"a": 4.334, "c": 40.91}, "sites": [["Bi", "6c", 0, 0, 0.4249], ["Mn", "3a", 0, 0, 0], ["Te", "6c", 0, 0, 0.1333], ["Te", "6c", 0, 0, 0.2944]]}}, "values": {"volume_Å3_per_atom": 39.58, "density_g_per_cm3": 5.89, "formation_energy_eV_per_atom": -0.229, "band_gap_eV": 0.77, "least_direct_gap_eV": 0.96, "magnetic_order": "antiferromagnetic", "net_spin_moment_μB_per_formula_unit": 0.0, "largest_atomic_spin_moment_μB": 4.35}, "measured": ["The calculation began from the structure of COD 7210230 (Lee et al., CrystEngComm, 2013, doi:10.1039/c3ce40643a)."], "notes_on_the_results": {"notes": ["Relaxed Bi₂MnTe₄: space group R-3m, 7 atoms in the primitive cell, 39.58 Å³ per atom, 5.89 g/cm³", "Neighbours: Bi has 6 Te (3 at 3.08 and 3 at 3.35 Å) [BiTe₆ octahedron, angles 82 to 93°]. Mn has 6 Te at 2.97 Å [MnTe₆ octahedron, angles 85 to 95°]. Te1 has 3 Bi at 3.08 Å. Te2 has 3 Mn at 2.97 Å and 3 Bi at 3.35 Å.", "The strongest bonds, judged by their lengths, form layers, and the shortest contact between those is Te–Te at 6.14 Å.", "DFT ends in this structure both from the starting structure and from a learned potential's guess.", "Formation energy: −0.229 eV per atom, from rhombohedral Bi (space group R-3m), α-Mn (space group I-43m, taken as ferrimagnetic, unlike the real metal) and trigonal Te (space group P3_121).", "Magnetism: antiferromagnetic, with no net moment. Spins are opposed in 2/3 of the Mn–Mn pairs at 4.40 Å. The spins form alternating (101) layers, 3.8 Å apart. The moments within atomic spheres, whose radii are about 0.4 of each atom's shortest bond and so grow with it, are Mn ±4.35 μB.", "This is the lowest state found from seven collinear starts. On the structure relaxed from parallel spins, rougher runs with fewer k-points give the states these energies in meV per Mn, by the share of Mn–Mn pairs that are opposed: this order (2/3 at 4.40 Å and 1/3 at 16.75 Å), −5.8; 2/3 at 4.40 Å and 2/3 at 16.75 Å, −5.7; none at 4.40 Å and all at 16.75 Å, −0.1; parallel, 0. With each relaxed and with the full k-points, this state lies 6.5 meV per Mn below parallel spins.", "By our own fit to the orders' energies, the Mn–Mn pairs at 4.40 Å favour opposed spins, yet this order has 1/3 of them parallel. So a non-collinear order, which this search leaves out, may be lower.", "This order shifts atoms by up to 0.01 Å, which is averaged out in the structure above. Before that averaging, Mn has 6 Te (4 at 2.96 and 2 at 2.99 Å).", "Band gap (RPBE): 0.77 eV, indirect. The least direct gap is 0.96 eV. That is in the zone of the magnetic cell, which is twice as large as the crystal's primitive cell and folds its bands. Spin–orbit coupling, which is left out, may narrow or close this gap. In our tests on 266 insulators with bismuth, pooled over methods from PBE and r²SCAN to hybrids and G₀W₀, it took 0.45 eV off the gap in the median, and up to 1.7."], "on_the_method": {"caveats": ["By our own fit to the orders' energies, the Mn–Mn pairs at 4.40 Å favour opposed spins, yet this order has 1/3 of them parallel. So a non-collinear order, which this search leaves out, may be lower.", "Its layers, chains or molecules are all but unbound in this functional, so its volume probably depends on where the relaxation stopped."]}}, "run_times": {"this_calculation": ["RPBE single point, 14 runs (spin-polarised): from 7 s (7 atoms, 49 k-points, light settings) to 34 s (7 atoms, 200 k-points) on 4 vCPUs, summing to 4.5 min.", "RPBE single point, 2 runs (14 atoms, spin-polarised, light settings): 6 s (100 k-points) and 14 s (64 k-points) on 16 vCPUs.", "RPBE relaxation, 5 runs (7 atoms, spin-polarised): from 24 s (49 k-points, 2 steps) to 5.0 min (100 k-points, 15 steps) on 4 vCPUs, summing to 8.1 min.", "RPBE relaxation, 3 runs (spin-polarised): from 9 s (7 atoms, 169 k-points, 2 steps) to 48 s (14 atoms, 100 k-points, 5 steps) on 16 vCPUs (AMD EPYC), summing to 66 s.", "RPBE single point with band energies, 2 runs (14 atoms, 100 k-points, spin-polarised): 20 s (bands at 33 k-points) and 35 s (bands at 99 k-points) on 16 vCPUs (AMD EPYC).", "Together these used 88 vCPU-minutes."]}}